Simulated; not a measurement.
{"formula": "Sr2InTaO6", "space_group": "I4/m", "property": "large polarons", "method": {"name": "r²SCAN, by Fröhlich's model and Feynman's solution of it, from the band masses, the Born charges and the vibrations at Γ", "program": "dft", "known_error": "In our tests on six simple semiconductors and halides, the electrons' coupling lay within 20% of the value that follows from measurements in five (listed by Devreese, arXiv:cond-mat/0004497) and was half of it in CuCl (whose measured phonon we took from memory), and holes, edges of d or f bands and compounds of Pb, Bi or Po weren't tested."}, "notes": ["Spin–orbit coupling is left out. Where an edge is made of the levels of In or Ta, other than s levels, it can change that carrier's mass severalfold, and the other values change with the mass.", "Masses are in electron masses, at the polar phonons' energy from each band edge, and α is the Fröhlich coupling. The model leaves out short-range forces, which can trap a carrier whatever its α.", "Here k is in the reciprocal vectors of the cell that is given.", "The remaining notes are on the crystal's structure and ground state.", "A real form can lie above another if it is made at high pressure or temperature. DFT can also misrank two forms, as r²SCAN puts rutile above anatase, and hcp Co above bcc.", "In a wide-gap oxide of Ti, V, Nb, Ta, Mo or W, the gap in r²SCAN is typically 0 to 15% below the measured edge of absorption, by our tests."], "caution": "Some of these results are doubtful; see the notes after them.", "structure": {"cell": {"a": 5.707, "c": 8.248}, "sites": [["Sr", "4d", 0, 0.5, 0.25], ["In", "2a", 0, 0, 0], ["Ta", "2b", 0, 0, 0.5], ["O", "4e", 0, 0, 0.2596], ["O", "8h", 0.2063, 0.3144, 0]], "relaxed_in": "r²SCAN", "starting_structure": "a calculated one from the Materials Project"}, "values": {"electron_frohlich_coupling": null, "electron_polaron_binding_meV": null, "electron_polaron_mass_m_e": null, "hole_frohlich_coupling": null, "hole_polaron_binding_meV": null, "hole_polaron_mass_m_e": null, "mean_longitudinal_polar_phonon_meV": null}, "ground_state": {"method": "r²SCAN", "program": "dft", "energy_above_hull_meV_per_atom": 7, "magnetic_order": "none"}, "notes_on_the_results": {"notes": ["A vibration at Γ is imaginary, at 72i cm⁻¹, so the crystal would distort. That vibration's kinetic energy is 88% O and 12% Sr.", "ε∞ is 4.11. What follows is for the undistorted crystal, and leaves out any vibration that stays imaginary with the long wave's own field. By the others, 1/ε∞ − 1/ε₀, as a mean over directions, is 0.204. The longitudinal polar modes that screen most lie between 51 and 92 meV. Of all this, only ε∞ counts as a value.", "Electrons, at the zone-boundary point k = (0.5, 0.5, 0): the conductivity mass is 0.66, and α uses ⟨√m⟩² = 0.66. Summed over the polar modes, α is 2.46, and with a mean phonon of 65 meV the length √(ħ/2mω) is 9.4 Å. The polaron is bound by 165 meV, and its mass is 1.1. None of these numbers for the electrons counts as a value, since the crystal would distort.", "Holes, at the zone-boundary point k = (0.5, 0.5, 0): the conductivity mass is 2.6, and α uses ⟨√m⟩² = 3.2. Summed over the polar modes, α is 5.48, and with a mean phonon of 65 meV the length √(ħ/2mω) is 4.3 Å. The polaron is bound by 384 meV, and its mass is 51. With the band's anisotropy, the coupling is taken to add to the polaron's mass as α = 7.37 would in a round band. By direction and band, the masses run from about 1.5 to 18 or more, so one mass stands for them only roughly. The polaron's mass is unsure, since at so strong a coupling it rises steeply with any error in α, and the carrier may trap itself. None of these numbers for the holes counts as a value, since the crystal would distort, and since in r²SCAN another valley at a point near k = (0.36, 0.36, 0), or a flat stretch of the band, lies within 0.05 eV of their edge, and the model leaves that out.", "The remaining notes are on the crystal's structure and ground state.", "The crystal lies 7 meV per atom above another structure of this formula, a measured one (COD 1544359) in space group P2_1/c."]}, "run_times": {"this_property": ["r²SCAN DFPT Γ-point phonons, permittivity and Born charges with their ground state (10 atoms, 4×4×4 k-mesh, further k-points of its own for the field's response): 16 s on 16 vCPUs (AMD EPYC).", "r²SCAN single point with band energies, 4 runs (10 atoms, 4×4×4 k-mesh): from 5 s to 13 s (both of those: bands at 40 k-points) on 4 vCPUs (AMD EPYC), summing to 42 s.", "Together these used 7.1 vCPU-minutes."]}}